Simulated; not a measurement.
{"formula": "SrGa2Sn4", "space_group": "Cmmm", "property": "orbital make-up of the electronic states", "method": {"name": "r²SCAN, with Löwdin's projections of the states", "program": "our DFT code", "known_error": "In our tests on 61 crystals, our DFT code and VASP agreed within 0.05 eV on a centre and 1 point on a share nine times in ten, but another choice of orbitals often changes a share by 10 to 60% of itself, and typically moves a centre by 0.1 eV, or by 0.3 for an early metal's d and 0.7 for a metal's p."}, "notes": ["Our DFT code projects the states on free atoms' orbitals, made orthogonal by Löwdin's method, and our own script averages over energy, so counts and shares are approximate.", "A shell's centre is the mean energy of the middle 80% of its filled states, over all its element's atoms, and its marks are the means around their 10% and 90% points. Its count includes its share of the bonds, so a formally empty shell has one too.", "Energies are from the Fermi level, and states are counted down to −17 eV. A shell may have gaps between its marks, so its centre is a mean and needn't be a level. Weight in a distant band can pull a mark far out, and the centre too.", "Densities of states are of both spins, and are converged to about 5%, except beside narrow peaks and in dips. Those at the Fermi level are averaged over about 0.1 eV, so beside a steep edge they take in its tail.", "The rest of the states lies in shells that aren't named, such as most elements' outer s, or in no orbital, as between the atoms. Most metals' empty p shells aren't projected on, so their neighbours' counts and shares take in part of that weight.", "The empty d shell of Sr is projected on for the shares, and not for the counts.", "The d shell of Sr is wide enough to take in part of the neighbours' states, so its weight at the Fermi level can be too high.", "These states are calculated without spin–orbit coupling, which would split Sn 5p.", "The remaining notes are on the crystal's structure and ground state.", "r²SCAN puts grey tin, the reference for Sn, about 0.1 eV per atom too far below white tin, the metal (against the real difference in Mehl et al., arXiv:2010.07168). So a metal's formation energy can be about 0.1 eV too high for each Sn atom, as our fit to measured intermetallics also finds, with a wide scatter. That changes its energy above the hull only where elemental Sn is a competing phase."], "values": {"filled_shells": {"Ga 4s": {"electrons_per_atom": 1.2, "centre_eV": -6.39, "lower_mark_eV": -9.7, "upper_mark_eV": -2.6}, "Ga 4p": {"electrons_per_atom": 2.4, "centre_eV": -3.06, "lower_mark_eV": -7.9, "upper_mark_eV": -0.5}, "Sn 5s": {"electrons_per_atom": 1.6, "centre_eV": -6.39, "lower_mark_eV": -9.8, "upper_mark_eV": -1.4}, "Sn 5p": {"electrons_per_atom": 2.4, "centre_eV": -2.84, "lower_mark_eV": -7.8, "upper_mark_eV": -0.6}}, "states_at_the_fermi_level_per_eV_per_atom": 0.39, "mean_states_per_eV_per_atom_in_ranges_from_the_fermi_level": {"−1.5 to 0 eV": 0.54, "−0.3 to 0 eV": 0.43, "0 to 0.3 eV": 0.39, "0 to 1.5 eV": 0.4}, "shares_at_the_fermi_level_percent": {"Sn 5p": 49, "Ga 4p": 18, "Sn 5s": 14, "Sr 4d": 13, "Ga 4s": 3, "the rest": 3}, "states_at_the_fermi_level_per_eV_per_atom_of_its_element": {"Sr 4d": 0.36, "Ga 4s": 0.044, "Ga 4p": 0.25, "Sn 5s": 0.093, "Sn 5p": 0.33}}, "structure": {"cell": {"a": 4.458, "b": 19.333, "c": 4.461}, "sites": [["Sr", "2a", 0, 0, 0], ["Ga", "4j", 0, 0.4345, 0.5], ["Sn", "4i", 0, 0.3391, 0], ["Sn", "4j", 0, 0.1629, 0.5]], "relaxed_in": "r²SCAN", "starting_structure": "a calculated one from the Alexandria database"}, "ground_state": {"method": "r²SCAN", "program": "our DFT code", "energy_above_hull_meV_per_atom": 161, "magnetic_order": "none"}, "notes_on_the_results": {"notes": ["Within 1.5 eV of the Fermi level the density of states, per eV and atom and averaged over about 0.1 eV, is highest (0.63) at −0.95 eV. It stays above half of that from −2.93 to +0.38 eV, which reaches beyond those 1.5 eV. Within 1.5 eV of the Fermi level it is lowest (0.26) at +0.50 eV."]}, "run_times": {"this_property": ["Our DFT code, r²SCAN single point with density of states, 2 runs (7 atoms, 8×8×8 k-mesh, 15×15×15 k-mesh for the density of states): 53 to 64 s each on 16 vCPUs (Intel Xeon).", "Of these, the runs added for the analysis of the shells (methods run: r²SCAN) used 17 vCPU-minutes.", "Of these, the runs added for the analysis of the Fermi level (methods run: r²SCAN) used 14 vCPU-minutes.", "A calculation may also rest on runs that weren't added for it."]}}